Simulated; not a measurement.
{"formula": "LiTiCoH6", "space_group": "F-43m", "property": "band gap", "method": {"name": "HSE06, without phonons or spin–orbit coupling", "program": "dft", "known_error": "In our tests on 44 magnetic insulators of 3d metals, HSE06 missed the measured gap, mostly an edge of absorption, by 0.7 eV on average, and was usually too wide."}, "notes": ["The least direct gap is taken within one spin.", "HSE06's band edges were sought on its k-mesh, at points where the ground state's bands lie at or near their edges, and where its own levels pointed to a narrower gap. So a place that symmetry doesn't fix is usually taken from those bands, and is only rough.", "HSE06 can open a false gap in a magnetic chalcogenide, pnictide or intermetallic compound of V, Cr, Fe, Co or Ni that is really a metal, or make a real gap far too wide: in one of our tests three times the measured one.", "Coordinates of k are in the reciprocal axes of the conventional cell.", "The remaining notes are on the crystal's structure and ground state.", "r²SCAN can choose the wrong magnetic order, or give one to a crystal that really has none.", "r²SCAN puts the magnetic metals Cr, Fe and Co too low in energy beside many of their compounds, so this crystal's energy above the hull may be too high."], "caution": "The crystal's structure or ground state is in some doubt; see the notes after the results.", "values": {"band_gap_eV": 0.17, "gap_type": "indirect, but nearly direct", "valence_top_at": "W", "conduction_bottom_at": "near k = (1, 0.2, 0.2)", "least_direct_gap_eV": 0.19, "least_direct_gap_at": "W"}, "structure": {"cell": {"a": 6.21}, "sites": [["Li", "4a", 0, 0, 0], ["Ti", "4b", 0.5, 0.5, 0.5], ["Co", "4c", 0.25, 0.25, 0.25], ["H", "24g", 0.4989, 0.25, 0.25]], "relaxed_in": "r²SCAN", "starting_structure": "a calculated one, made by putting other elements into a structure from the Materials Project or the Crystallography Open Database and relaxing it with the learned potential PET-OMat"}, "ground_state": {"method": "r²SCAN", "program": "dft", "energy_above_hull_meV_per_atom": 46, "band_gap_eV": 0.09, "magnetic_order": "ferromagnetic"}, "notes_on_the_results": {"notes": ["Both edges belong to the majority spin.", "The remaining notes are on the crystal's structure and ground state.", "Calculated moments can open a gap as narrow as this crystal's in one that is really a metal, as r²SCAN's do in TaSe₂, though a real gap may also be wider."]}, "run_times": {"this_property": ["HSE06 single point with band energies, 4 runs (9 atoms, 5×5×5 k-mesh, spin-polarised): from 8 s (bands at 3 k-points) to 16 s (bands at 8 k-points) on 16 vCPUs, summing to 53 s.", "PBEsol+U single point, 4 runs (9 atoms, 4×4×4 k-mesh, spin-polarised): 2 to 4 s each on 4 vCPUs, summing to 13 s.", "PBEsol+U search for the lowest filling of the orbitals (9 atoms, 4×4×4 k-mesh, spin-polarised, light settings): 7 s on 4 vCPUs (AMD EPYC 9R45).", "PBEsol+U single point, 2 runs (9 atoms, 4×4×4 k-mesh, spin-polarised): 4 s each on 4 vCPUs (AMD EPYC 9R45).", "Together these used 16 vCPU-minutes."]}}